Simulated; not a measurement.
{"material": "amorphous Tm₀.₉Y₀.₁O₁.₅ on GaN", "family": "amorphous insulators on GaN and silicon carbide", "design": {"channel": "GaN", "host": "Tm", "guest": "Y", "share": 0.1, "nitrogen": 0}, "what": "one cell of amorphous Tm₀.₉Y₀.₁O₁.₅", "formula": "Tm36Y4O60", "method": "Quenched from the melt with the learned potential PET-MAD, which also gave the vibrations, and relaxed with its cell in r²SCAN (our DFT code). The gap with vibrations is from one snapshot, so its difference from the gap at rest is noisy. A gap is at Γ. It passes over one filled level for every 20 anions, and up to as many empty ones that are spread over fewer than ten atoms. The optical permittivity is from r²SCAN in VASP.", "check_against_measurements": {"summary": "Barriers for holes were compared with 18 photoemission values from three groups, mostly of simple oxides on GaN. A change of insulator within one group's values was 0.63 eV off, against 1.03 eV for predicting no change, but among the metal oxides alone it was hardly better than predicting no change. Barriers for electrons failed the same check (1.6 eV off, no better than no change), and oxynitrides, the interface's own dipole and the other properties are unchecked.", "properties": {"barrier for holes": {"bar": "missed, with an error in a change of 0.63 eV, where 0.5 was allowed and predicting no change gives 1.03", "least_change_taken_as_resolved": "0.65 eV"}}, "failed": {"barrier for electrons": "an error in a change of 1.63 eV, against a bar of 0.50 and 1.60 for predicting no change"}}, "known_limit": "Against 12 measured cases on GaN and SiC, ten of this method's conduction edges were within about 0.8 eV, as often high as low. MgO's was about 3 eV too low, and that of an oxide of Al and Ti 1.5 eV too high. So a change in the barrier for electrons between insulators was no better than predicting none. Where our DFT code holds a lanthanide's 4f shell in the core, it uses pslibrary's PAW files with an added f projector. That projector was set by agreement with VASP, so a repeat in VASP isn't wholly independent.", "caveats": ["The learned potential treated Tm as Lu. DFT has Tm with its 4f shell in the core, so the edges leave out any 4f levels.", "By our own rule, a cell is partly crystallised if its cations' strongest Bragg peak is over half a perfect crystal's. Glassy ones have 0.15 to 0.4 of it, and some lie between.", "The hybrid's gaps of these glasses can miss those of real films by about 2 eV either way. Silica's is 9.9 eV against a measured 8.9 (Afanas'ev and Stesmans, 2000), and MgO's barriers on GaN are 2.3 eV for holes and 0.1 for electrons, against a measured 1.2 and 2.8 (Supardan and colleagues, 2019)."], "quench_ps": 13.8, "partly_crystallised": false, "density_g_cm3": 8.279, "optical_permittivity_zz": 3.647, "gap_ev": {"r2scan": 4.082, "hse06": 5.081, "dielectric_dependent_pbe0": 6.035, "dielectric_dependent_pbe0_with_vibrations": 5.888}, "cations": {"Tm": {"anions_around": 6.028, "median_bond_angstrom": 2.236}, "Y": {"anions_around": 6.5, "median_bond_angstrom": 2.323}}, "largest_force_left_ev_angstrom": 0.019, "structure_from_learned_potential": {"lattice_angstrom": [[11.377, 0.0, 0.0], [0.0, 11.377, 0.0], [0.0, 0.0, 11.377]], "sites_fractional": [["Tm", 0.0861, 0.6236, 0.5827], ["Tm", 0.9265, 0.3269, 0.3688], ["Tm", 0.3182, 0.6387, 0.8741], ["Tm", 0.7036, 0.7912, 0.2427], ["Tm", 0.571, 0.676, 0.706], ["O", 0.0111, 0.2203, 0.5173], ["O", 0.5224, 0.5739, 0.547], ["Tm", 0.5099, 0.873, 0.949], ["O", 0.6078, 0.2707, 0.3511], ["O", 0.7844, 0.4694, 0.379], ["O", 0.8442, 0.9229, 0.2239], ["O", 0.1185, 0.7845, 0.1819], ["O", 0.8318, 0.0103, 0.8656], ["Tm", 0.1937, 0.1356, 0.3108], ["O", 0.0612, 0.5185, 0.2251], ["O", 0.5607, 0.3366, 0.0892], ["O", 0.671, 0.8213, 0.0395], ["O", 0.2685, 0.0861, 0.4729], ["Tm", 0.356, 0.506, 0.6255], ["O", 0.9182, 0.2413, 0.7389], ["Tm", 0.8769, 0.8695, 0.7445], ["O", 0.0388, 0.9847, 0.7406], ["Tm", 0.8075, 0.4069, 0.7787], ["O", 0.8515, 0.335, 0.1851], ["Tm", 0.177, 0.8324, 0.3468], ["O", 0.524, 0.4837, 0.2945], ["Tm", 0.3808, 0.9517, 0.5547], ["Tm", 0.3382, 0.1298, 0.8256], ["O", 0.6145, 0.9486, 0.3454], ["O", 0.2984, 0.606, 0.2663], ["O", 0.8757, 0.5002, 0.9458], ["O", 0.7501, 0.1006, 0.1006], ["O", 0.7116, 0.7994, 0.697], ["Y", 0.6747, 0.8992, 0.5364], ["O", 0.3014, 0.2979, 0.3457], ["Tm", 0.1653, 0.8547, 0.7753], ["Tm", 0.4402, 0.9322, 0.2341], ["Y", 0.6992, 0.4506, 0.1959], ["O", 0.4179, 0.1084, 0.6598], ["O", 0.6063, 0.5598, 0.054], ["Tm", 0.0647, 0.3347, 0.6527], ["O", 0.2653, 0.616, 0.4915], ["O", 0.2366, 0.9879, 0.891], ["O", 0.9977, 0.2446, 0.9998], ["O", 0.4999, 0.047, 0.9022], ["Tm", 0.9131, 0.6091, 0.3395], ["Tm", 0.1011, 0.05, 0.5739], ["Tm", 0.5353, 0.4369, 0.9162], ["O", 0.0187, 0.7465, 0.7098], ["O", 0.0793, 0.991, 0.3846], ["Tm", 0.199, 0.4716, 0.3681], ["O", 0.1896, 0.1927, 0.6976], ["O", 0.3881, 0.8315, 0.0794], ["Tm", 0.1804, 0.6218, 0.1152], ["O", 0.8007, 0.6303, 0.1805], ["O", 0.2195, 0.3965, 0.5596], ["O", 0.4449, 0.5352, 0.7834], ["O", 0.218, 0.893, 0.6034], ["O", 0.3532, 0.5471, 0.0269], ["Tm", 0.9171, 0.8997, 0.3937], ["Tm", 0.9891, 0.4133, 0.0699], ["Tm", 0.4333, 0.6899, 0.4237], ["O", 0.2103, 0.6025, 0.7285], ["O", 0.5035, 0.1134, 0.1851], ["O", 0.8909, 0.7638, 0.9173], ["O", 0.505, 0.8096, 0.5622], ["Tm", 0.8252, 0.1609, 0.5759], ["Tm", 0.6789, 0.1086, 0.2812], ["Tm", 0.4641, 0.2956, 0.2443], ["Y", 0.6042, 0.1734, 0.998], ["O", 0.3553, 0.8622, 0.3873], ["O", 0.0299, 0.7411, 0.4278], ["O", 0.7853, 0.7611, 0.4087], ["O", 0.4428, 0.2793, 0.8532], ["O", 0.7233, 0.3306, 0.6106], ["O", 0.9779, 0.4962, 0.7093], ["O", 0.6586, 0.0818, 0.6041], ["O", 0.6809, 0.5562, 0.8146], ["O", 0.443, 0.7691, 0.8163], ["Tm", 0.753, 0.6433, 0.9752], ["Tm", 0.6193, 0.4195, 0.4737], ["Tm", 0.9858, 0.1146, 0.8668], ["Tm", 0.4597, 0.6078, 0.1621], ["O", 0.0143, 0.0048, 0.0391], ["O", 0.2586, 0.9983, 0.2085], ["O", 0.1143, 0.5153, 0.9772], ["O", 0.4728, 0.343, 0.584], ["O", 0.6714, 0.2989, 0.8574], ["O", 0.8755, 0.9691, 0.5628], ["Tm", 0.1855, 0.9106, 0.0562], ["Tm", 0.3213, 0.2411, 0.5516], ["O", 0.1689, 0.747, 0.9381], ["Tm", 0.5724, 0.2255, 0.6995], ["Y", 0.9331, 0.1487, 0.1523], ["Tm", 0.0181, 0.6166, 0.8566], ["Tm", 0.8417, 0.918, 0.0274], ["O", 0.024, 0.4848, 0.454], ["O", 0.8345, 0.1562, 0.3771], ["O", 0.0602, 0.2506, 0.2586], ["O", 0.5255, 0.7457, 0.2684]]}, "structure_after_r2scan": {"lattice_angstrom": [[11.561, 0.293, 0.061], [0.293, 11.165, -0.099], [0.061, -0.099, 11.504]], "sites_fractional": [["Tm", 0.0857, 0.6155, 0.5871], ["Tm", 0.9216, 0.3182, 0.3728], ["Tm", 0.3245, 0.6489, 0.8734], ["Tm", 0.7059, 0.7942, 0.2408], ["Tm", 0.5756, 0.6757, 0.7036], ["O", 0.0116, 0.2104, 0.514], ["O", 0.5246, 0.5694, 0.5508], ["Tm", 0.5139, 0.8677, 0.9551], ["O", 0.6137, 0.2801, 0.3379], ["O", 0.779, 0.4698, 0.385], ["O", 0.8345, 0.9342, 0.2251], ["O", 0.1233, 0.7952, 0.187], ["O", 0.8422, 0.0142, 0.865], ["Tm", 0.1907, 0.1288, 0.3135], ["O", 0.0628, 0.5231, 0.2268], ["O", 0.5499, 0.342, 0.0918], ["O", 0.6754, 0.8268, 0.045], ["O", 0.2772, 0.0858, 0.4714], ["Tm", 0.357, 0.5137, 0.6232], ["O", 0.9224, 0.2406, 0.7386], ["Tm", 0.8739, 0.8703, 0.7399], ["O", 0.0332, 0.9818, 0.7242], ["Tm", 0.8044, 0.4, 0.7857], ["O", 0.8495, 0.3403, 0.1885], ["Tm", 0.1888, 0.7885, 0.3567], ["O", 0.5143, 0.5002, 0.3032], ["Tm", 0.3887, 0.9482, 0.5525], ["Tm", 0.3347, 0.1312, 0.827], ["O", 0.6097, 0.9521, 0.349], ["O", 0.2889, 0.6163, 0.2619], ["O", 0.877, 0.4979, 0.9409], ["O", 0.7482, 0.1075, 0.0933], ["O", 0.715, 0.7951, 0.6915], ["Y", 0.6814, 0.8951, 0.5311], ["O", 0.2945, 0.3002, 0.3461], ["Tm", 0.1611, 0.8508, 0.7728], ["Tm", 0.4397, 0.9349, 0.2369], ["Y", 0.6898, 0.4518, 0.2048], ["O", 0.4195, 0.1083, 0.663], ["O", 0.6033, 0.5638, 0.0579], ["Tm", 0.0596, 0.3325, 0.6451], ["O", 0.2671, 0.6237, 0.483], ["O", 0.2055, 0.0067, 0.8878], ["O", 0.9967, 0.248, 0.9982], ["O", 0.4841, 0.0438, 0.9169], ["Tm", 0.9085, 0.6029, 0.3442], ["Tm", 0.1129, 0.0443, 0.5703], ["Tm", 0.5313, 0.4415, 0.9196], ["O", 0.0183, 0.7446, 0.7122], ["O", 0.0953, 0.9735, 0.3892], ["Tm", 0.1945, 0.4729, 0.3658], ["O", 0.1902, 0.1937, 0.6927], ["O", 0.3937, 0.8176, 0.0814], ["Tm", 0.1763, 0.6248, 0.1099], ["O", 0.8013, 0.6225, 0.1803], ["O", 0.2148, 0.4094, 0.5657], ["O", 0.447, 0.5353, 0.7792], ["O", 0.2351, 0.8931, 0.6145], ["O", 0.3536, 0.5473, 0.0209], ["Tm", 0.9268, 0.9022, 0.3857], ["Tm", 0.9842, 0.4197, 0.0744], ["Tm", 0.4483, 0.68, 0.4168], ["O", 0.2182, 0.6214, 0.7265], ["O", 0.5107, 0.1149, 0.1873], ["O", 0.8841, 0.7608, 0.9151], ["O", 0.5168, 0.8033, 0.5537], ["Tm", 0.8285, 0.1527, 0.5822], ["Tm", 0.6853, 0.1029, 0.2767], ["Tm", 0.4609, 0.298, 0.2464], ["Y", 0.5945, 0.1739, 0.9994], ["O", 0.3558, 0.8589, 0.3842], ["O", 0.0298, 0.7274, 0.4321], ["O", 0.7946, 0.7639, 0.4001], ["O", 0.4427, 0.2771, 0.8561], ["O", 0.7209, 0.3274, 0.6169], ["O", 0.9791, 0.4987, 0.7098], ["O", 0.6633, 0.0791, 0.6114], ["O", 0.6767, 0.5573, 0.8233], ["O", 0.4495, 0.7741, 0.8159], ["Tm", 0.7514, 0.641, 0.9796], ["Tm", 0.6214, 0.4129, 0.4779], ["Tm", 0.0024, 0.1089, 0.8659], ["Tm", 0.4513, 0.6221, 0.1553], ["O", 0.0095, 0.0024, 0.0398], ["O", 0.2722, 0.0218, 0.1874], ["O", 0.1081, 0.5139, 0.9802], ["O", 0.471, 0.3395, 0.5786], ["O", 0.6674, 0.2988, 0.8601], ["O", 0.8711, 0.9577, 0.5561], ["Tm", 0.1833, 0.9189, 0.0586], ["Tm", 0.3198, 0.2433, 0.5536], ["O", 0.1698, 0.7528, 0.9431], ["Tm", 0.5697, 0.2264, 0.7009], ["Y", 0.9292, 0.1548, 0.1433], ["Tm", 0.0135, 0.6149, 0.858], ["Tm", 0.84, 0.9233, 0.0242], ["O", 0.0199, 0.4727, 0.4549], ["O", 0.8297, 0.1517, 0.3864], ["O", 0.0525, 0.2412, 0.2572], ["O", 0.532, 0.7494, 0.2652]]}, "run_times": ["r²SCAN and HSE06 on the channel's crystal in our DFT code (4 atoms): 11 s on 16 vCPUs (Intel Xeon).", "melt, quench and vibrations of the glass with PET-MAD, 6 runs (100 atoms): 1,523 to 2,449 s each on 4 vCPUs (AMD EPYC).", "r²SCAN relaxation of the glass in our DFT code, 6 runs (100 atoms): 182 to 982 s each on 16 vCPUs (AMD EPYC, Intel Xeon).", "levels of the glass in our DFT code, once with HSE06 and twice with dielectric-dependent PBE0, 6 runs (100 atoms): 306 to 554 s each on 16 vCPUs (AMD EPYC, Intel Xeon).", "melt and quench of the insulator on the channel with PET-MAD, 10 runs (277 atoms): 786 to 2,407 s each on 16 vCPUs (AMD EPYC, Intel Xeon).", "r²SCAN relaxation of the stack in our DFT code, 10 runs (367 atoms): 420 to 1,184 s each on 16 vCPUs (AMD EPYC, Intel Xeon)."]}